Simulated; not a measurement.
{"formula": "Sr2ScRh4Sb3", "space_group": "P-4m2", "property": "Bader charges", "method": {"name": "r²SCAN, with Bader's analysis of the density", "program": "our DFT code", "known_error": "In our tests on over 100 crystals, our DFT code's and VASP's mean charges of an element differed by 0.01 e in the median, and by about 0.3 e at most, in perchlorates, where our DFT code's match a calculation with all the electrons."}, "notes": ["Sites are numbered by element in the order of the structure's list, and are given only where an element's atoms differ by 0.05 e or more.", "A Bader charge is not an oxidation state: in a salt it's usually smaller, and in an alloy it also counts how the atoms share the space.", "Our own script averages the atoms' charges, and gives any maximum of the density on a bond between two like atoms of a non-metal or metalloid to those atoms.", "Electrons between the atoms, as in an electride, count as an atom's unless the density has a maximum there.", "The values leave out spin–orbit coupling."], "structure": {"cell": {"a": 4.396, "c": 11.236}, "sites": [["Sr", "2g", 0, 0.5, 0.2561], ["Sc", "1a", 0, 0, 0], ["Rh", "1c", 0.5, 0.5, 0.5], ["Rh", "1d", 0, 0, 0.5], ["Rh", "2g", 0, 0.5, 0.8632], ["Sb", "1b", 0.5, 0.5, 0], ["Sb", "2g", 0, 0.5, 0.6302]], "relaxed_in": "r²SCAN", "starting_structure": "a calculated one from the Alexandria database"}, "values": {"mean_charges_e": {"Sr": 1.38, "Sc": 1.49, "Rh": -0.94, "Sb": -0.17}, "charges_of_unlike_sites_e": {"Rh1": -0.58, "Rh2": -0.6, "Rh3": -1.29, "Sb1": -0.4, "Sb2": -0.05}, "mean_basin_volumes_Å3": {"Sr": 18.5, "Sc": 12.0, "Rh": 23.5, "Sb": 24.8}}, "ground_state": {"method": "r²SCAN", "program": "our DFT code", "energy_above_hull_meV_per_atom": 48, "magnetic_order": "none"}, "run_times": {"this_property": ["Our DFT code, r²SCAN single point with Bader charges (10 atoms, 384 k-points): 42 s on 4 vCPUs (AMD EPYC)."]}}